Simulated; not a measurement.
{"formula": "Ta4CrSi3", "space_group": "I4/mcm", "property": "magnetic ground state among collinear orders", "method": {"name": "r²SCAN", "program": "dft", "known_error": "On metals of V to Ni other than oxides and halides in our tests, it told rightly whether a magnet has a net moment or is an antiferromagnet in 82 of 96, made strong magnets' net moments 14% too large on average, and gave moments to 13 of 22 that have no magnetic order. Its competing phases and elements may have used any of our builds. Put on one zero, their energies agreed within 0.13 meV per atom in nine of ten, but about one magnetic run in fifty ended in another state."}, "notes": ["The moments are spins alone, and a site's is that within a sphere whose radius is about 0.4 of its atom's shortest bond.", "The values with spin–orbit coupling rest on a further run, with no atom moved and the spins started along c. All the others leave it out.", "r²SCAN puts the magnetic metals Cr, Fe and Co too low in energy beside many of their compounds, so one that has been made can seem unstable, most of all where that element is among its competing phases.", "Plain r²SCAN's moments in the antiferromagnetic metals that we tested were about right where the measured ones are large, but 1 to 2 μB too high where those are about 2 μB or less. Plain r²SCAN also gives moments, small or large, to many metals that have no magnetic order."], "caution": "Some of these results are doubtful; see the notes after them.", "values": {"magnetic_order": "antiferromagnetic", "kind_of_order_is_decided_in_this_method": true, "net_moment_μB_per_formula_unit": 0.0, "site_moments_μB": {"Cr": [2.35, -2.35]}, "with_spin_orbit": {"sizes_of_spin_moments_μB": {"Cr": 2.33}}, "without_it_on_the_same_k_points": {"sizes_of_spin_moments_μB": {"Cr": 2.33}}, "list_of_orders": [{"order": "the ground state's order (spins opposed in all of the Cr–Cr pairs at 2.45 Å and none at 6.97 Å)", "energy_meV_per_magnetic_atom": -205}, {"order": "spins opposed in all of the Cr–Cr pairs at 2.45 Å and half at 6.97 Å", "energy_meV_per_magnetic_atom": -188}, {"order": "spins opposed in all of the Cr–Cr pairs at 2.45 Å and all at 6.97 Å", "energy_meV_per_magnetic_atom": -187}, {"order": "spins opposed in half of the Cr–Cr pairs at 2.45 Å and half at 6.97 Å (1.4 μB on Cr)", "energy_meV_per_magnetic_atom": -29}, {"order": "parallel spins (0.4 μB on Cr)", "energy_meV_per_magnetic_atom": 0}]}, "structure": {"cell": {"a": 9.91, "c": 4.92}, "sites": [["Ta", "16k", 0.08, 0.2183, 0], ["Cr", "4b", 0, 0.5, 0.25], ["Si", "4a", 0, 0, 0.25], ["Si", "8h", 0.1576, 0.6576, 0]], "relaxed_in": "r²SCAN", "starting_structure": "a guess, made by putting other elements into a known structure and scaling its cell"}, "ground_state": {"method": "r²SCAN", "program": "dft", "energy_above_hull_meV_per_atom": 22}, "notes_on_the_results": {"notes": ["By their coarse meshes of k-points, the list's energies can be several meV off.", "Spins are opposed in all of the Cr–Cr pairs at 2.46 Å. The spins form alternating (001) layers, 2.5 Å apart.", "This is the lowest state found from 14 collinear starts. The list's distances and energies, per Cr, are from rougher runs with fewer k-points, on the structure relaxed from parallel spins. With the two compared states relaxed and with the full k-points, this state lies 245 meV per Cr below the state without moments. The list leaves out further states, from −1.5 up."]}}